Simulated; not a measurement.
{"film": "amorphous GeSe", "guest": "Be", "charge": "0", "method": "Plane-wave PAW DFT in our DFT code, at Γ, in fixed periodic cells with one added atom of the guest. Many starts were proposed by a learned potential, and r²SCAN found every structure here, with a cutoff of 330 eV, coarse grids and a held total spin. Energies are single points at those structures, with a free spin and the program's search for lower electronic states, in r²SCAN, r²SCAN+rVV10 and PBEsol at 570 eV, and in HSE06 and DD-PBE0 at 510 eV. (The cutoffs are smooth, and the program's warnings quote their upper ends, 10% higher.) Another method may prefer another site, spin or path than r²SCAN's. DD-PBE0 is PBE0 with 1/ε∞ of exact exchange, here 0.11. A full shell with a wide gap was tested for a magnetic state only in r²SCAN. There is no spin–orbit coupling, and no thermal or zero-point term. A cell's highest filled and lowest empty Kohn–Sham levels are given where they lie at the guest, shifted for its images, which can put them outside the gap.", "cells": "The film is modelled by 6 periodic cells, with no surface, which were chosen from 10 for a low energy and a wide gap. First a learned NEP potential quenched them from the melt at a median rate of about 0.5 K/ps under 0.3 GPa, and the learned PET-MAD-S 1.6 annealed those. r²SCAN, in an earlier build of our DFT code, then aged each by keeping whichever of over 100 local disturbances lowered it, and r²SCAN+rVV10 relaxed it to zero stress. This record uses 2 of them.", "check_against_measurements": "This film and charge haven't been checked. In the method's main check, which it missed, singly charged ions' barriers in SiO₂ and As₂Se₃ were about a quarter too low. Six looser comparisons were from 56% too low to 31% too high, and four disputed or doubtful measurements were missed by factors of 2 to 9.", "known_errors": "Cells' barriers scatter by a median 21% of their mean. A missed chain leaves a barrier too high, and a missed site too low. Searched twice as hard from another seed, 11 barriers under 2.8 eV moved by a mean of 7% (37% at worst). Higher ones are usually too high: 11 moved by a mean of 12% (39% at worst), mostly downwards. The RPA, at r²SCAN's structures, differed from 113 full shells' barriers by a mean of 4%, and VASP's r²SCAN from 14 barriers by 1%. In cells four times as large, 9 barriers at charge +1 moved by a mean of 1.4%, and 3 other saddles weren't found again. Real films have rarer and deeper traps, and other defects, than a few small cells do.", "film_alone": {"atoms_in_a_cell": {"Ge": 52, "Se": 52}, "density_g_per_cm3": 4.72, "r²SCAN_permittivity_at_Γ_as_a_median_of_three_cells": {"static": 15.19, "optical": 8.98}, "gap_at_Γ_eV": {"r²SCAN": 0.98, "r²SCAN+rVV10": 0.97, "PBEsol": 0.78, "HSE06": 1.33, "DD-PBE0": 1.3}}, "definitions": "A cell's barrier is the highest top on the lowest chain of hops found that takes the guest from its lowest site to a site at least 10 Å away, and counts from the lowest site. The search, in r²SCAN, pulled the guest from the low sites in many directions, ran elastic bands between some of them, converged the saddles that mattered, and relaxed to both sides of each. The other methods were run only at the first site and r²SCAN's one or two highest tops, so they can miss their own highest. It's that atom's own barrier, with no field and no other defect. The charge is the whole cell's, and the barrier has no correction for its images. The film's strain energy is that of its atoms as they stand, with the guest taken away, over the untouched film. Its lasting change compares the last site with the first, each emptied and relaxed. Two of the film's atoms count as bonded up to 0.33 Å over their covalent radii's sum, unless both are Si, Ge, B or P and they share two or more N, O or C neighbours. A bond is listed as broken or made only if their distance also changes by over 0.5 Å, and a metal's contacts with metals, Si or Ge aren't listed.", "this_charge's_mean_energy_over_the_stablest_at_mid-gap_eV": {"r²SCAN": 0.0, "HSE06": 0.0}, "mean_barrier_eV": {"r²SCAN": 1.89, "r²SCAN+rVV10": 1.87, "PBEsol": 1.5, "HSE06": 1.83, "DD-PBE0": 1.68}, "methods_spread_percent_of_r²SCAN's": 21, "methods_agree_on_the_cells'_order": false, "rates": {"about": "log₁₀ of the rate a second of such a move, from each method's mean barrier, with an assumed prefactor of 10¹³ a second, no field, and the film and the charge unchanged. An error of 0.2 eV is 1.5 powers of ten at 400 °C.", "100 °C": {"r²SCAN": -12.5, "r²SCAN+rVV10": -12.3, "PBEsol": -7.3, "HSE06": -11.7, "DD-PBE0": -9.7, "r²SCAN's_slowest_and_fastest_cells": [-14.6, -10.4]}, "400 °C": {"r²SCAN": -1.2, "r²SCAN+rVV10": -1.0, "PBEsol": 1.8, "HSE06": -0.7, "DD-PBE0": 0.4, "r²SCAN's_slowest_and_fastest_cells": [-2.3, 0.0]}}, "by_cell": {"cell 1": {"search": "9 paths that a learned potential proposed, 235 pulls (84 of them drawing together atoms of the film that had lost a bond) and 8 bands met 222 sites and 53 converged saddles, in 14,753 force calls, of which the last 4,669 gained little or nothing.", "barrier_eV": {"r²SCAN": 2.04, "r²SCAN+rVV10": 2.01, "PBEsol": 1.46, "HSE06": 1.96, "DD-PBE0": 1.73}, "r²SCAN": {"lowest_site": {"film's_bonds_changed": {"broken": {"Ge–Se": 3}, "made": {"Ge–Ge": 1, "Ge–Se": 1}}, "neighbours_Å": "Se 2.19, Se 2.25, Se 2.29, Ge 2.29", "guest's_Bader_charge_e": 1.6, "cell's_moment_μB": 0, "film's_strain_energy_eV": 1.51, "atoms_within_3.6_Å_of_the_guest_xyz": "Se -0.15 0.54 -2.12; Se 1.50 -1.52 0.73; Se 0.15 1.67 1.55; Ge -1.74 -1.38 0.56"}, "highest_top": {"distance_from_the_lowest_site_Å": 11.5, "film's_bonds_changed_since_then": {"broken": {"Ge–Ge": 1, "Ge–Se": 2}, "made": {"Ge–Se": 4}}, "neighbours_Å": "Se 2.20, Se 2.27, Se 2.28", "guest's_Bader_charge_e": 1.63, "cell's_moment_μB": 0, "film's_strain_energy_eV": 2.39, "atoms_within_3.6_Å_of_the_guest_xyz": "Se -1.04 0.51 1.87; Se -0.75 1.37 -1.64; Se 0.62 -2.03 0.82; Se 2.54 1.82 -0.24; Se -2.43 -1.76 -1.63; Se 1.09 -1.04 -3.15; Ge 3.14 -1.02 1.17; Ge -2.68 2.20 0.78; Ge 0.99 3.07 -1.60"}, "hops": [{"top_eV": 1.26, "top_is": "the highest point of a pull or a band, as no saddle converged", "neighbours_at_the_top_Å": "Se 2.08, Se 2.11", "next_site_eV": 0.58, "neighbours_there_Å": "Se 2.17, Se 2.19, Ge 2.31, Se 2.48", "guest_moves_Å": 1.2, "film's_largest_move_Å": 0.4}, {"top_eV": 1.75, "neighbours_at_the_top_Å": "Se 2.19, Se 2.23, Ge 2.38, Ge 2.62", "next_site_eV": 0.99, "neighbours_there_Å": "Se 2.14, Se 2.21, Se 2.23, Se 2.55", "guest_moves_Å": 2.9, "film's_largest_move_Å": 2.1, "lesser_sites_passed": 4}, {"top_eV": 1.56, "top_is": "a site with next to no barrier beside it", "neighbours_at_the_top_Å": "Se 2.16, Se 2.26, Se 2.30, Se 2.42", "next_site_eV": 0.89, "neighbours_there_Å": "Se 2.21, Se 2.21, Se 2.22, Ge 2.36", "guest_moves_Å": 3.2, "film's_largest_move_Å": 1.7, "lesser_sites_passed": 4}, {"top_eV": 1.9, "neighbours_at_the_top_Å": "Se 2.11, Se 2.22, Ge 2.28", "next_site_eV": 1.53, "neighbours_there_Å": "Se 2.21, Se 2.25, Se 2.29, Ge 2.31, Ge 2.73", "guest_moves_Å": 2.1, "film's_largest_move_Å": 1.5, "lesser_sites_passed": 3}, {"top_eV": 1.79, "neighbours_at_the_top_Å": "Ge 2.20, Se 2.21, Se 2.22, Se 2.73", "next_site_eV": 0.79, "neighbours_there_Å": "Se 2.27, Se 2.27, Ge 2.27, Se 2.31", "guest_moves_Å": 2.5, "film's_largest_move_Å": 0.7, "lesser_sites_passed": 1}, {"top_eV": 2.04, "neighbours_at_the_top_Å": "Se 2.20, Se 2.27, Se 2.28", "next_site_eV": 1.81, "neighbours_there_Å": "Se 2.27, Se 2.32, Se 2.34, Se 2.41", "guest_moves_Å": 5.4, "film's_largest_move_Å": 1.4, "lesser_sites_passed": 4}], "film's_bonds_changed_at_the_end": {"broken": {"Ge–Ge": 1, "Ge–Se": 2}, "made": {"Ge–Se": 4}}, "lasting_change_in_the_film_eV": 0.24}}, "cell 2": {"search": "4 paths that a learned potential proposed, 298 pulls (119 of them drawing together atoms of the film that had lost a bond) and 12 bands met 223 sites and 47 converged saddles, in 16,973 force calls, of which the last 3,971 gained little or nothing.", "barrier_eV": {"r²SCAN": 1.73, "r²SCAN+rVV10": 1.73, "PBEsol": 1.54, "HSE06": 1.69, "DD-PBE0": 1.63}, "r²SCAN": {"lowest_site": {"film's_bonds_changed": {"broken": {"Ge–Se": 9}, "made": {"Ge–Se": 7, "Ge–Ge": 1}}, "neighbours_Å": "Se 2.24, Se 2.25, Se 2.26, Se 2.30", "guest's_Bader_charge_e": 1.62, "cell's_moment_μB": 0, "film's_strain_energy_eV": 1.99, "atoms_within_3.6_Å_of_the_guest_xyz": "Se 0.84 -1.15 -1.73; Se -1.41 -1.28 1.20; Se 1.85 0.52 1.19; Se -1.39 1.84 0.00; Ge -1.55 0.90 2.25; Ge -3.14 -0.08 -0.38; Ge 0.67 1.17 3.23"}, "highest_top": {"distance_from_the_lowest_site_Å": 6.0, "film's_bonds_changed_since_then": {"broken": {"Ge–Se": 8}, "made": {"Ge–Se": 8}}, "neighbours_Å": "Se 2.16, Se 2.23, Se 2.43, Se 2.71", "guest's_Bader_charge_e": 1.63, "cell's_moment_μB": 0, "film's_strain_energy_eV": 2.55, "atoms_within_3.6_Å_of_the_guest_xyz": "Se -0.86 1.78 0.87; Se 0.27 -2.11 0.68; Se 2.27 0.67 0.56; Se -2.25 -0.31 -1.48; Ge 0.80 1.22 2.60; Ge 2.63 -1.68 0.81; Ge 0.26 2.57 -2.42"}, "hops": [{"top_eV": 1.06, "neighbours_at_the_top_Å": "Se 2.14, Se 2.21, Se 2.24", "next_site_eV": 0.58, "neighbours_there_Å": "Se 2.22, Se 2.25, Se 2.25, Se 2.27", "guest_moves_Å": 2.4, "film's_largest_move_Å": 1.1}, {"top_eV": 1.38, "neighbours_at_the_top_Å": "Se 2.15, Se 2.18, Se 2.24", "next_site_eV": 0.77, "neighbours_there_Å": "Se 2.20, Se 2.25, Se 2.26, Se 2.41", "guest_moves_Å": 2.7, "film's_largest_move_Å": 1.3, "lesser_sites_passed": 2}, {"top_eV": 1.37, "neighbours_at_the_top_Å": "Se 2.17, Se 2.19, Se 2.41, Se 2.54", "next_site_eV": 0.81, "neighbours_there_Å": "Se 2.11, Se 2.14, Se 2.18, Ge 2.75", "guest_moves_Å": 2.3, "film's_largest_move_Å": 0.9}, {"top_eV": 1.73, "neighbours_at_the_top_Å": "Se 2.16, Se 2.23, Se 2.43, Se 2.71", "next_site_eV": 0.69, "neighbours_there_Å": "Se 2.23, Se 2.23, Se 2.29, Ge 2.29", "guest_moves_Å": 3.5, "film's_largest_move_Å": 0.8, "lesser_sites_passed": 3}, {"top_eV": 1.64, "neighbours_at_the_top_Å": "Se 2.16, Se 2.22, Se 2.28", "next_site_eV": 1.12, "neighbours_there_Å": "Se 2.24, Se 2.24, Se 2.26, Se 2.40", "guest_moves_Å": 2.6, "film's_largest_move_Å": 0.5, "lesser_sites_passed": 1}, {"top_eV": 1.42, "neighbours_at_the_top_Å": "Se 2.25, Se 2.27, Se 2.29, Ge 2.45", "next_site_eV": 0.93, "neighbours_there_Å": "Se 2.23, Ge 2.24, Se 2.24, Ge 2.31", "guest_moves_Å": 2.0, "film's_largest_move_Å": 0.8, "lesser_sites_passed": 2}], "film's_bonds_changed_at_the_end": {"broken": {"Ge–Ge": 1, "Ge–Se": 7}, "made": {"Ge–Ge": 1, "Ge–Se": 7}}, "lasting_change_in_the_film_eV": 0.07}}}, "run_times": ["further relaxations at one charge, in r²SCAN at the searches' cutoff, in our DFT code, 2 runs (105 atoms): 134 to 139 s each on one H100.", "a stretch of the search for hops, in r²SCAN at the searches' cutoff, in our DFT code, 5 runs (105 atoms): 414 to 1,157 s each on one H100.", "searches for saddles and their ends with a learned potential, and not DFT, 4 runs (105 atoms): 417 to 607 s each on one shared H100.", "saddles from proposed paths, in r²SCAN at the searches' cutoff, in our DFT code, 2 runs (105 atoms): 151 to 312 s each on one H100.", "bands that could complete a lower chain, in r²SCAN at the searches' cutoff, in our DFT code, 3 runs (105 atoms): 24 to 94 s each on one H100.", "single points in r²SCAN, with the search for lower states, in our DFT code, 8 runs (104 to 105 atoms): 483 to 2,387 s each on 8 vCPUs (AMD EPYC 9755).", "single points in r²SCAN, then r²SCAN+rVV10, then PBEsol, with the search for lower states, in our DFT code, 6 runs (105 atoms): 421 to 676 s each on 8 vCPUs (AMD EPYC 9755).", "single points in HSE06, then DD-PBE0, with the search for lower states, in our DFT code, 6 runs (105 atoms): 44 to 47 s each on one H100.", "relaxations of the film with the guest taken out, in r²SCAN at the searches' cutoff, in our DFT code, 2 runs (104 atoms): 860 to 1,269 s each on 4 vCPUs (AMD EPYC 9755)."]}